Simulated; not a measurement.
{"material": "AlN with Y on 16.7% of the cation sites, with the dopants in quasi-random arrangement 2, stress-free", "series": ["AlN with 8 Y on cation sites, in a cell of 48 formula units, stress-free: the dopants' arrangement changes", "AlN with 8 X on cation sites, in a cell of 48 formula units, with the dopants in quasi-random arrangement 2, stress-free: the element X changes", "AlN with n Y on cation sites, in a cell of 48 formula units, with the dopants in quasi-random arrangement 2, stress-free: the number n changes"], "method": "Plane-wave PAW DFT in our DFT code, with static nuclei, in a neutral periodic cell of 48 formula units, Al40Y8N48. Structures were searched with the learned potential PET-MAD, which also proposed the steps, and relaxed on r²SCAN+rVV10's forces at the k-point (¼, ¼, ¼). Values in r²SCAN, PBEsol and LDA are each relaxed again in that functional, on its own lattice, and HSE06's are single points on the r²SCAN+rVV10 structures. Energies, gaps and charges are taken on four k-points that include Γ, after a search for lower electronic states, which also tries spin in the main method, and in the others if the gap is narrow. A gap is between the last filled and the first empty level there, a defect's included. The smooth cutoff is centred at 570 eV, or 510 eV in HSE06. The cell's size and c/a are free, and it keeps its hexagonal shape. The cations are in one fixed quasi-random arrangement. Coordinations are Hoppe's effective ones, with their weighted bond lengths. The dopants' and vacancies' sites aren't searched again in the reversed state, so it can differ in energy. Uniform reversal is a climbing elastic band on which the columns of atoms along c are held in step. The atoms are otherwise free. A barrier is its top over the starting state. That top wasn't tested for a second unstable direction, so a lower way may lie beside it. The polarisation is half the charge that a reversal moves along c, by Berry phases. Those phases, and the images' and the reversed state's energies, are at (¼, ¼, ¼). The steepest slope is the field along c at which the band's own path would run downhill throughout. Nothing is relaxed in a field, so it only estimates the intrinsic coercive field. Real films switch by nuclei and moving walls, at lower fields. The free path holds no atoms, and its barrier depends on the cell's size. It was searched with PET-MAD, on which its way between the saddles rests. The other methods have only the saddle that is highest in the main one.", "known_errors": ["The checks against measurements give mean differences, for r²SCAN+rVV10 unless another method is named. Our marks were set beforehand. A value's is in brackets, and changes between compositions or stresses have to be within 50% of their size, with 80% going the right way.", "The polarisation, against the remanent one of AlScN, AlBN, AlYN, AlGdN, GaScN and ZnMgO films: 7% off on 15 values (mark 10%); the changes are 37% off; 6 of 6 go the right way. This met our marks.", "The steepest slope of a uniform reversal's energy against its polarisation, in stress-free cells, against alloy films' coercive fields: 4.0 times as large on 9 values (mark 50%). This missed our marks. In clamped AlScN it's 6 times. Films switch by nuclei and moving walls.", "That slope's relative changes, against those of coercive fields: the changes are 39% off; 12 of 14 go the right way. This met our marks.", "Barriers have no measured values. Other dopants weren't checked, nor the effects of vacancies.", "VASP's r²SCAN+rVV10 differs by 1% on 6 barriers (of 228 meV per formula unit on average).", "In undoped crystals, on 24 barriers (of 409 meV per formula unit on average), the differences from the RPA are 3% for r²SCAN+rVV10, 4% for r²SCAN, 8% for PBEsol, 4% for LDA and 2% for HSE06.", "The free path is searched twice, the second time harder, and the lower sound one is kept. ", "Our DFT code warns that the Berry phases' mesh is coarse, but 2×2×4 k-points changed 7 polarisations by 0.2% at most.", "Another quasi-random arrangement of the dopants changed 12 uniform barriers by 4% on average, and 19 meV per formula unit at most."], "starting_state": {"r²SCAN+rVV10": {"a_A": 3.227, "c_A": 5.074, "c_over_a": 1.572, "mean_u": 0.3868, "least_and_most_buckling_of_a_column_A": [0.21, 0.69], "volume_per_cation_site_A3": 22.88, "by_element": {"Al": {"coordination": 3.9, "bond_A": 1.908, "bader_charge_e": 2.49}, "Y": {"coordination": 4.1, "bond_A": 2.205, "bader_charge_e": 1.97}, "N": {"coordination": 3.7, "bond_A": 1.924, "bader_charge_e": -2.4}}}, "gap_eV": {"r²SCAN+rVV10": 3.88, "HSE06": 4.63}}, "uniform_reversal": {"by the layered hexagonal structure": {"motion": "Each buckled layer flattens, and buckles the other way.", "barrier_meV_per_formula_unit": {"r²SCAN+rVV10": 227.8, "r²SCAN": 236.4, "PBEsol": 183.0, "LDA": 183.7, "HSE06": 220.7}, "polarisation_uC_per_cm2": {"r²SCAN+rVV10": 120.0, "r²SCAN": 119.8, "PBEsol": 118.8, "LDA": 120.5}, "steepest_slope_as_a_field_there_and_back_MV_per_cm": {"r²SCAN+rVV10": [27.5, 28.0], "r²SCAN": [28.6, 29.0], "PBEsol": [22.9, 23.3], "LDA": [23.5, 23.9]}, "reversed_state's_energy_meV_per_formula_unit": {"r²SCAN+rVV10": -4.5, "r²SCAN": -4.5, "PBEsol": -3.8, "LDA": -4.0}, "r²SCAN+rVV10": {"anions'_mean_travel_against_the_cations_A": 1.151, "effective_charge_of_an_anion_over_that_travel_e": -2.98, "images": {"charge_switched_uC_per_cm2": [0.0, 7.4, 17.6, 31.9, 52.2, 80.8, 118.2, 158.3, 187.8, 208.6, 222.7, 232.7, 239.9], "energy_meV_per_formula_unit": [0.0, 14.0, 52.0, 106.5, 166.2, 212.6, 227.5, 211.4, 163.7, 101.8, 47.2, 9.2, -4.5], "largest_force_left_eV_per_A": 0.03}}, "top": {"r²SCAN+rVV10": {"a_A": 3.404, "c_A": 4.361, "c_over_a": 1.281, "mean_u": 0.4986, "least_and_most_buckling_of_a_column_A": [-0.01, 0.02], "volume_per_cation_site_A3": 21.89, "by_element": {"Al": {"coordination": 4.3, "bond_A": 1.959, "bader_charge_e": 2.51}, "Y": {"coordination": 4.8, "bond_A": 2.213, "bader_charge_e": 1.96}, "N": {"coordination": 4.1, "bond_A": 1.982, "bader_charge_e": -2.42}}}, "gap_eV": {"r²SCAN+rVV10": 2.61, "HSE06": 3.36}}}}, "lowest_free_path_found": {"search": "PET-MAD relaxed 10 paths, towards 1 reversed state. The one that was kept, by its r²SCAN+rVV10 top, began as the route by the layered hexagonal structure, taken by single columns. It has 21 high summits in PET-MAD, of which r²SCAN+rVV10 refined 1.", "barrier_meV_per_formula_unit": {"r²SCAN+rVV10": 55.3, "r²SCAN": 52.8, "PBEsol": 53.9, "LDA": 56.2, "HSE06": 52.0}, "r²SCAN+rVV10": {"barrier_eV_per_cell": 2.65, "barrier_over_the_lowest_uniform_one": 0.24, "columns_at_the_top": {"under a fifth of the way": 17, "on their way": 3, "over four fifths of the way": 4}}, "top": {"r²SCAN+rVV10": {"a_A": 3.244, "c_A": 5.085, "c_over_a": 1.568, "mean_u": 0.4398, "least_and_most_buckling_of_a_column_A": [-0.7, 0.67], "volume_per_cation_site_A3": 23.17, "by_element": {"Al": {"coordination": 3.9, "bond_A": 1.901, "bader_charge_e": 2.49}, "Y": {"coordination": 4.1, "bond_A": 2.217, "bader_charge_e": 1.99}, "N": {"coordination": 3.6, "bond_A": 1.919, "bader_charge_e": -2.41}}}, "gap_eV": {"r²SCAN+rVV10": 3.33, "HSE06": 4.09}}}, "changes": {"from": "AlN with Y on 16.7% of the cation sites, stress-free", "the barrier to uniform reversal by the layered hexagonal structure, in meV per formula unit": {"r²SCAN+rVV10": -9.6, "r²SCAN": -9.5, "PBEsol": -8.1, "LDA": -8.4, "HSE06": -9.4, "methods_agree_on_the_sign": "yes"}, "the barrier on the lowest free path found, in meV per formula unit": {"r²SCAN+rVV10": -7.4, "r²SCAN": -7.2, "PBEsol": -6.9, "LDA": -6.9, "HSE06": -7.2, "methods_agree_on_the_sign": "yes"}, "the polarisation that reverses by the layered hexagonal structure, in μC/cm²": {"r²SCAN+rVV10": 0.0, "r²SCAN": -0.1, "PBEsol": -0.1, "LDA": -0.1, "methods_agree_on_the_sign": "too close to tell"}}, "r²SCAN+rVV10_structure_at_the_top_by_the_layered_hexagonal_structure": {"cell_A": [[10.213, 0.0, 0.0], [0.0, 11.793, 0.0], [0.0, 0.0, 8.722]], "fractional_positions": {"Al": "0.9948 0.0039 0.9578; 0.1515 0.2532 0.9730; 0.0065 0.1692 0.2278; 0.1546 0.4184 0.2337; 0.9969 0.0035 0.4847; 0.1613 0.2561 0.4715; 0.0047 0.1706 0.7167; 0.1552 0.4154 0.7099; 0.9898 0.4974 0.9708; 0.1489 0.7516 0.9694; 0.0015 0.6584 0.2275; 0.1597 0.9146 0.2267; 0.9955 0.4998 0.4735; 0.1550 0.7494 0.4751; 0.0023 0.6612 0.7165; 0.1525 0.9112 0.7179; 0.3254 0.1737 0.2292; 0.4954 0.2563 0.4726; 0.3244 0.1772 0.7156; 0.4992 0.4278 0.7137; 0.3208 0.6762 0.2391; 0.5049 0.9137 0.2303; 0.3201 0.5072 0.4770; 0.5081 0.7435 0.4726; 0.3264 0.6744 0.7050; 0.5088 0.9090 0.7145; 0.6784 0.9966 0.9716; 0.8448 0.2495 0.9823; 0.6708 0.1626 0.2296; 0.8397 0.4161 0.2277; 0.6723 0.9925 0.4720; 0.8414 0.2519 0.4622; 0.8404 0.4159 0.7164; 0.6839 0.4996 0.9623; 0.8447 0.7426 0.9619; 0.6816 0.6603 0.2339; 0.6773 0.4994 0.4819; 0.8401 0.7451 0.4808; 0.6774 0.6618 0.7105; 0.8360 0.9092 0.7189", "Y": "0.3250 0.9967 0.9710; 0.5044 0.2520 0.9726; 0.5002 0.4302 0.2307; 0.3319 0.9992 0.4735; 0.3127 0.5078 0.9665; 0.5105 0.7414 0.9735; 0.6756 0.1654 0.7146; 0.8426 0.9129 0.2217", "N": "0.0202 0.0133 0.2224; 0.1627 0.2572 0.2291; 0.0022 0.1668 0.4716; 0.1574 0.4186 0.4763; 0.9955 0.0061 0.7190; 0.1631 0.2527 0.7138; 0.0002 0.1647 0.9709; 0.1363 0.4075 0.9673; 0.9977 0.4982 0.2256; 0.1557 0.7538 0.2301; 0.9997 0.6604 0.4734; 0.1434 0.9083 0.4819; 0.9966 0.5012 0.7170; 0.1600 0.7484 0.7129; 0.0012 0.6589 0.9690; 0.1364 0.9067 0.9607; 0.3304 0.9915 0.2231; 0.5000 0.2400 0.2366; 0.3272 0.1868 0.4663; 0.5004 0.4274 0.4857; 0.3354 0.0022 0.7209; 0.4836 0.2615 0.7058; 0.3103 0.1821 0.9762; 0.5154 0.4388 0.9545; 0.3043 0.5145 0.2391; 0.5064 0.7410 0.2393; 0.3276 0.6754 0.4713; 0.5190 0.9042 0.4716; 0.3223 0.5070 0.7035; 0.5024 0.7422 0.7054; 0.3094 0.6887 0.9724; 0.5221 0.9231 0.9712; 0.6559 0.0028 0.2297; 0.8407 0.2510 0.2271; 0.6724 0.1664 0.4587; 0.8370 0.4141 0.4707; 0.6712 0.9808 0.7141; 0.8560 0.2598 0.7173; 0.6937 0.1560 0.9870; 0.8345 0.4106 0.9722; 0.6904 0.5048 0.2286; 0.8410 0.7308 0.2258; 0.6760 0.6632 0.4787; 0.8386 0.9129 0.4850; 0.6766 0.4975 0.7117; 0.8416 0.7452 0.7154; 0.6977 0.6542 0.9638; 0.8376 0.9104 0.9559"}}, "run_times": ["one route's r²SCAN+rVV10 relaxations and elastic bands in our DFT code, with starts and steps from PET-MAD (96 atoms): 258 s on 16 vCPUs (AMD EPYC).", "a search for paths with PET-MAD, and its r²SCAN+rVV10 saddles in our DFT code, 2 runs (96 atoms): 2,353 to 6,540 s each on 16 vCPUs (AMD EPYC 9755, Intel Xeon Platinum 8259CL).", "r²SCAN+rVV10 single points in our DFT code, with a search for lower electronic states and Bader charges (96 atoms): 748 s on 8 vCPUs (AMD EPYC 9755).", "the phases, bands and saddle relaxed again in r²SCAN, in our DFT code, with steps from PET-MAD (96 atoms): 372 s on 8 vCPUs (AMD EPYC 9755).", "r²SCAN single points in our DFT code, with a search for lower electronic states (96 atoms): 269 s on 8 vCPUs (AMD EPYC 9755).", "the phases, bands and saddle relaxed again in PBEsol, in our DFT code, with steps from PET-MAD (96 atoms): 292 s on 8 vCPUs (AMD EPYC 9755).", "PBEsol single points in our DFT code, with a search for lower electronic states (96 atoms): 69 s on 8 vCPUs (AMD EPYC 9755).", "the phases, bands and saddle relaxed again in LDA, in our DFT code, with steps from PET-MAD (96 atoms): 350 s on 8 vCPUs (AMD EPYC 9755).", "LDA single points in our DFT code, with a search for lower electronic states (96 atoms): 60 s on 8 vCPUs (AMD EPYC 9755).", "HSE06 single points in our DFT code, with a search for lower electronic states (96 atoms): 31 s on one H100.", "r²SCAN+rVV10 single points in our DFT code, with a search for lower electronic states and Berry phases (96 atoms): 155 s on 16 vCPUs (AMD EPYC).", "r²SCAN single points in our DFT code, with a search for lower electronic states and Berry phases (96 atoms): 400 s on 8 vCPUs (AMD EPYC 9755).", "PBEsol single points in our DFT code, with a search for lower electronic states and Berry phases (96 atoms): 97 s on 8 vCPUs (AMD EPYC 9755).", "LDA single points in our DFT code, with a search for lower electronic states and Berry phases (96 atoms): 88 s on 8 vCPUs (AMD EPYC 9755)."]}